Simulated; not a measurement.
{"formula": "V2Mn3Ru3", "space_group": "R3m", "property": "electric field gradients and quadrupole couplings", "method": {"name": "r²SCAN", "program": "dft", "known_error": "In our tests on 74 crystals, none a known magnet or with a U, 83 quadrupole couplings lay typically 10% from the measured ones, but small ones can be far off, and in four salts with nearly degenerate d orbitals Fe's Mössbauer splittings were mostly 1.6 to 3 times too large."}, "notes": ["The gradients are for atoms at rest. Vzz is the tensor's principal value of largest size. A coupling is the size of eQVzz/h, for the isotope's tabulated quadrupole moment Q (Stone, IAEA, INDC(NDS)-0833, 2021). A site's number counts its element's sites in the structure's order.", "The gradients are those of the magnetic state, whose order, uneven filling of the orbitals or slight distortion can give a site a gradient or an asymmetry that the structure's symmetry forbids. Where it makes a site's atoms differ, the largest is given. An NQR line leaves out the hyperfine field of that order, which would split it.", "The remaining notes are on the crystal's structure and ground state.", "r²SCAN can give a metal moments that are too large, or that the real one lacks, and can choose the wrong order.", "r²SCAN's large moments on Mn made several metals' volumes over 5% too large in our tests."], "caution": "Some of these results are doubtful; see the notes after them.", "values": {"sites": {"V1": {"Vzz_1e21_V_per_m2": 0.52, "asymmetry": 0.0, "Vzz_axis": "along c (along its bonds to Mn and Ru)", "isotope": "51V", "quadrupole_coupling_size_MHz": 0.66, "highest_NQR_line_MHz": 0.141}, "V2": {"Vzz_1e21_V_per_m2": -0.92, "asymmetry": 0.0, "Vzz_axis": "along c (towards a neighbouring Ru)", "isotope": "51V", "quadrupole_coupling_size_MHz": 1.16, "highest_NQR_line_MHz": 0.248}, "Mn1": {"Vzz_1e21_V_per_m2": -0.01}, "Mn2": {"Vzz_1e21_V_per_m2": 0.89, "asymmetry": 0.0, "isotope": "55Mn", "quadrupole_coupling_size_MHz": 7.13, "highest_NQR_line_MHz": 2.14}, "Mn3": {"Vzz_1e21_V_per_m2": -0.5, "asymmetry": 0.0, "isotope": "55Mn", "quadrupole_coupling_size_MHz": 4.0, "highest_NQR_line_MHz": 1.2}, "Ru1": {"Vzz_1e21_V_per_m2": 1.95, "asymmetry": 0.0, "isotope": "101Ru", "quadrupole_coupling_size_MHz": 21.7, "highest_NQR_line_MHz": 6.5}, "Ru2": {"Vzz_1e21_V_per_m2": 0.53, "asymmetry": 0.0, "isotope": "101Ru", "quadrupole_coupling_size_MHz": 5.93, "highest_NQR_line_MHz": 1.78}, "Ru3": {"Vzz_1e21_V_per_m2": -0.37, "asymmetry": 0.0, "isotope": "101Ru", "quadrupole_coupling_size_MHz": 4.12, "highest_NQR_line_MHz": 1.24}}}, "structure": {"cell": {"a": 4.241, "c": 20.76}, "sites": [["V", "3a", 0, 0, 0], ["V", "3a", 0, 0, 0.5023], ["Mn", "3a", 0, 0, 0.1253], ["Mn", "3a", 0, 0, 0.2511], ["Mn", "3a", 0, 0, 0.7524], ["Ru", "3a", 0, 0, 0.3784], ["Ru", "3a", 0, 0, 0.6281], ["Ru", "3a", 0, 0, 0.8757]], "relaxed_in": "r²SCAN", "starting_structure": "a calculated one from the Alexandria database"}, "ground_state": {"method": "r²SCAN", "program": "dft", "energy_above_hull_meV_per_atom": 39, "magnetic_order": "ferrimagnetic"}, "notes_on_the_results": {"notes": ["By Löwdin's projections, V1's d orbitals hold 3.81 electrons, and dxy + dx²−y² − (dxz + dyz)/2 − dz² is −0.05, with z along the axis of Vzz; V2's d orbitals hold 3.87 electrons, and dxy + dx²−y² − (dxz + dyz)/2 − dz² is +0.04, with z along the axis of Vzz. These counts move charge from anions to cations, so they compare only between sites with like neighbours, and to about 0.03 electron. A positive imbalance makes Vzz more positive, but uneven p orbitals, which aren't counted, often outweigh it.", "At Mn1, Mn2, Mn3, Ru1, Ru2 and Ru3, a coarser mesh of k-points may change the gradient by up to a quarter, or by 0.04 × 10²¹ V/m² where it is small.", "At Mn1 the asymmetry comes out as 0.00, and 55Mn's coupling and highest NQR line as 0.096 and 0.029 MHz. Only Vzz is given as a value, and it shows only that the gradient is near zero, since in a metal so small a one may be mostly the k-mesh's noise."]}, "run_times": {"this_property": ["r²SCAN single point with electric field gradients, 2 runs (8 atoms, spin-polarised): 66 s (1,728 k-points) and 2.8 min (4,000 k-points) on 16 vCPUs (AMD EPYC).", "r²SCAN single point (8 atoms, 864 k-points, spin-polarised): 3.2 min on 4 vCPUs (AMD EPYC).", "Together these used 76 vCPU-minutes."]}}